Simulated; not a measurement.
{"fragment": "SiCl2", "formula": "SiCl2", "face": "NiSi₂(111)", "about": "Part of a network of reactions for the thermal atomic layer deposition of NiSi2 on itself. The slab was cut from the crystal at rev-vdW-DF2's lattice (a = 5.437 Å), and is 10.9 Å thick, with its lowest 50% of atoms held and Si outermost. In rev-vdW-DF2 it had the lowest surface energy of 18 endings of 9 low-index faces that aren't polar, each in its smallest cell, at chemical potentials midway between those of the film's equilibria with its two neighbouring solids. In rev-vdW-DF2's tests of this slab with Cl, CO and an adatom, a finer k-mesh than the energies' moved an energy of adsorption by up to 0.02 eV (2.5%), a wider cell (where the site was the same) by 0.009 eV (1.1%), and more held layers by 0.01 eV (1.2%), where the percentages are of those energies' mean size.", "method": "Plane-wave PAW DFT. rev-vdW-DF2 made the structures and vibrations, from starts that learned potentials proposed, and r²SCAN+rVV10, optB88-vdW and RPBE are single points on those structures. optB88-vdW is close kin to rev-vdW-DF2, so their agreement shows little, and RPBE has no dispersion, so it binds large fragments too weakly. A star marks what is adsorbed. Each fragment is alone in its cell on a clean face, where a film that grows is crowded and rough. Energies are electronic, with no zero-point energy unless they say so. The slab is Ni36Si72, with its lowest 54 atoms held, in a cell of 1.15 nm² by 27.5 Å, with a dipole correction. Its k-mesh is 2×2 shifted for structures and 3×3 shifted for energies, which are extrapolated from a Gaussian smearing of 0.2 eV. Each energy had a search for lower electronic states. rev-vdW-DF2's also tested for a magnet, and the other methods have spin only where it found one. Free molecules and solids were relaxed in rev-vdW-DF2 too, in cells and meshes of their own, and each method has one cutoff for them and the slab. Atoms count as bonded within 1.22 times the sum of their covalent radii plus 0.1 Å, and hollows of different stacking aren't told apart. Wavenumbers are with the slab held still, so by the reduced mass the stretch of a bond to one of its atoms is too low, by up to about half where that atom is much the lighter.", "search": "The learned potential PET-MAD relaxed 112 starts, which were made by docking it at random sites. It then tried 64 changes to the lowest. Another learned potential relaxed 144 more starts. DFT relaxed 2 of the proposed structures.", "known_errors": ["Against 9 binding energies of H, O and small molecules on Ru, Rh and Ir, derived from measurements, the mean absolute error was 0.33 eV (29% of the mean size) in rev-vdW-DF2, 0.49 (43%) in r²SCAN+rVV10, 0.33 (29%) in optB88-vdW and 0.29 (25%) in RPBE. In rev-vdW-DF2, all of them were too strong. RPBE's error is mostly that of NH₃ and two alkanes, which it binds too weakly or not at all. In rev-vdW-DF2, 7 differences between them of over 0.2 eV (0.61 on average) were 25% off, and 100% had the right sign. So rev-vdW-DF2 missed our pass mark (0.2 eV and 25%, with differences under 50% off and 85% right in sign). Trends between faces are barely tested. No measured case had a halogen, a precursor or a large ligand, or was on Mo or a compound.", "A random 75 early fragments were searched again, about three times as hard and from another seed. In rev-vdW-DF2 that found a state over 0.1 eV lower (3% of a mean formation energy) in 6 of them, by at most 0.8 eV. The larger ones among them had had about 50 to 65 starts on PET-MAD, where later ones have 112."], "first_starts_that_became_something_else_on_PET-MAD": {"SiCl* + Cl*": 14}, "adsorption_energy_eV": {"reaction": "SiCl2(g) → SiCl2*", "rev-vdW-DF2": -1.76, "r²SCAN+rVV10": -2.03, "optB88-vdW": -1.78, "RPBE": -1.18, "range": "0.85 eV, 50% of their mean size (0.27 eV without RPBE)", "signs": "agree"}, "formation_energy_eV": {"reaction": "2 HCl(g) + SiH4(g) → SiCl2* + 3 H2(g)", "rev-vdW-DF2": -1.95, "r²SCAN+rVV10": -1.94, "optB88-vdW": -2.03, "RPBE": -1.27, "range": "0.76 eV, 42% of their mean size (0.09 eV without RPBE)", "signs": "agree"}, "desorption": {"about": "Whole, by detailed balance with an ideal gas, assuming that every collision sticks with no barrier, on 15 sites a nm². It may react sooner. The adsorbate's atoms vibrate harmonically on a rigid slab, with imaginary modes and those under 50 cm⁻¹ raised to that, which understates the entropy of what is loosely bound.", "°C": [200, 300, 400], "rev-vdW-DF2_zero_point_change_on_adsorbing_eV": 0.04, "free_energy_of_adsorption_at_10_Pa_eV": {"rev-vdW-DF2": [-0.45, -0.2, 0.05], "r²SCAN+rVV10": [-0.73, -0.47, -0.22], "optB88-vdW": [-0.48, -0.22, 0.03], "RPBE": [0.12, 0.37, 0.63]}, "log10_rate_constant_per_s": {"rev-vdW-DF2": [-0.9, 2.1, 4.2], "r²SCAN+rVV10": [-3.8, -0.3, 2.2], "optB88-vdW": [-1.2, 1.9, 4.1], "RPBE": [5.2, 7.1, 8.5], "range": [9.0, 7.4, 6.3], "range_without_RPBE": [2.9, 2.4, 2.0]}}, "in_rev-vdW-DF2": {"bonded": "Si to 2 Si", "bonds_to_the_slab_Å": {"Si2–Si(s)": [2.44, 2.44]}, "own_bonds_Å": {"Cl1–Si2": 2.09, "Si2–Cl3": 2.1}, "bader_charge_e": -0.14, "bader_charges_e": {"Cl1": -0.73, "Si2": 1.31, "Cl3": -0.72}, "work_function_eV": {"clean": 4.74, "with_it": 5.14}, "largest_move_of_a_slab_atom_Å": 0.21, "wavenumbers_cm-1": "41 63 64 98 126 210 274 466 498", "poses_and_their_eV_above_it_on_the_structures_mesh": [["Si to 2 Si", 0.0], ["Si to 1 Ni and 1 Si", 0.12]], "structure_Å": "Cl1 0.00 0.00 3.01; Si2 -1.44 0.84 1.76; Cl3 -2.86 1.65 3.08; Si(s) -2.33 -0.72 0.11; Si(s) -0.53 2.38 0.11"}, "run_times": ["a search for a fragment's poses with the learned potential PET-MAD (111 atoms): 770 s on 16 vCPUs (AMD EPYC).", "relaxations with a learned potential, and not DFT (111 atoms): 17 s on one shared H100.", "rev-vdW-DF2 relaxation of a slab, 3 runs (108 to 111 atoms): 33 to 155 s each on 16 vCPUs (AMD EPYC).", "rev-vdW-DF2 single point on a slab, with a search for lower electronic states, 3 runs (108 to 111 atoms): 26 to 357 s each on 16 vCPUs (AMD EPYC).", "r²SCAN+rVV10 single point on a slab, with a search for lower electronic states, 2 runs (108 to 111 atoms): 128 to 237 s each on 16 vCPUs (AMD EPYC).", "optB88-vdW single point on a slab, with a search for lower electronic states, 2 runs (108 to 111 atoms): 47 to 106 s each on 16 vCPUs (AMD EPYC).", "RPBE single point on a slab, with a search for lower electronic states, 2 runs (108 to 111 atoms): 45 to 62 s each on 16 vCPUs (AMD EPYC).", "rev-vdW-DF2 force constants of an adsorbate by finite differences in the DFT code (111 atoms): 389 s on 16 vCPUs (AMD EPYC)."]}